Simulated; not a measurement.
{"formula": "HfTa2N", "space_group": "P4/nmm", "property": "relaxed structure and formation energy", "method": {"name": "r²SCAN", "program": "dft", "known_error": "On compounds other than oxides and halides in our tests, it missed measured formation enthalpies by 0.06 eV per atom and volumes by 1.6% on average. Its competing phases and elements may have used one too. Put on one zero, their energies agreed within 0.13 meV per atom in nine of ten, but about one magnetic run in fifty ended in another state."}, "notes": ["A learned potential took the relaxation's first steps, and DFT finished it. No distortion of lower symmetry was looked for, except any that an order of spins or orbitals brings, so the crystal may be unstable against one.", "The values with spin–orbit coupling rest on a further run, with no atom moved. All the others leave it out.", "The hull is built from a list of measured and predicted phases of these elements, in the same method. Most of those were relaxed by a learned potential and then loosely by DFT, which in a few left the potential's cell as it was.", "In our tests the cohesive energies of 22 transition metals missed by 0.4 eV per atom on average, and a compound carries its elements' errors in proportion.", "The states at the Fermi level are averaged over about 0.1 eV.", "A label such as Ta1 counts that element's sites, in the structure's order.", "The formation energy is relative to hcp Hf, bcc Ta and N₂ molecules.", "Our list of phases has no other structure of this formula, so none was compared."], "structure": {"origin_choice": 2, "cell": {"a": 3.29, "c": 11.168}, "sites": [["Hf", "2c", 0.25, 0.25, 0.0998], ["Ta", "2c", 0.25, 0.25, 0.4258], ["Ta", "2c", 0.25, 0.25, 0.714], ["N", "2c", 0.25, 0.25, 0.9046]], "relaxed_in": "r²SCAN", "before_relaxation": {"source": "a calculated one from the Alexandria database", "space_group": "P4/nmm", "origin_choice": 2, "cell": {"a": 3.291, "c": 11.299}, "sites": [["Hf", "2c", 0.25, 0.25, 0.0978], ["Ta", "2c", 0.25, 0.25, 0.426], ["Ta", "2c", 0.25, 0.25, 0.7152], ["N", "2c", 0.25, 0.25, 0.9043]]}}, "values": {"formation_energy_eV_per_atom": -0.91, "energy_above_hull_meV_per_atom": 54, "cohesive_energy_eV_per_atom": 7.68, "band_gap_eV": 0.0, "states_at_fermi_level_per_eV_per_atom": 0.58, "unenhanced_sommerfeld_coefficient_mJ_per_K2_per_mol_of_atoms": 1.36, "density_g_per_cm3": 15.23, "volume_Å3_per_atom": 15.11, "magnetic_order": "none", "formation_energy_with_spin_orbit_eV_per_atom": -0.912, "band_gap_with_spin_orbit_eV": 0.0, "states_at_fermi_level_with_spin_orbit_per_eV_per_atom": 0.57, "dimensions_of_bonding": 3, "is_polar": false, "nearest_neighbours_Å": {"Ta–N": 2.13, "Hf–N": 2.18, "Ta–Ta": 2.8}, "neighbours": {"Hf": "5 N (1 at 2.18 and 4 at 2.33 Å), 5 Ta (4 at 3.12 and 1 at 3.64 Å) and 8 Hf (4 at 3.22 and 4 at 3.29 Å)", "Ta1": "13 Ta (8 at 2.80 to 2.86 and 5 at 3.22 to 3.29 Å) and 1 Hf at 3.64 Å", "Ta2": "1 N at 2.13 Å, 9 Ta (4 at 2.80, 1 at 3.22 and 4 at 3.29 Å) and 4 Hf at 3.12 Å", "N": "1 Ta at 2.13 Å and 5 Hf (1 at 2.18 and 4 at 2.33 Å) [NTaHf₅ octahedron]"}, "lowest_mixture_of_other_formulas": [{"formula": "HfN", "space_group": "P6_3/mmc", "share_of_atoms": 0.5, "formation_energy_eV_per_atom": -1.918, "structure_is_from": "OQMD"}, {"formula": "Ta", "space_group": "P-42_1m", "share_of_atoms": 0.5, "formation_energy_eV_per_atom": -0.01, "lies_below_the_elements_reference": true, "structure_is_from": "the Materials Project"}], "energy_above_that_mixture_meV_per_atom": 54}, "notes_on_the_results": {"notes": ["The HfN in the mixture lies 39 meV per atom below a measured form, which is in space group Fm-3m (COD 1539063).", "The relaxed crystal is itself among the listed phases, one from Alexandria.", "No lower state came from starting with parallel or opposed spins."]}, "run_times": {"relaxation_and_ground_state": ["The learned potential PET-MAD, first guess at the structure, which DFT may not use (8 atoms): 12 s on 4 vCPUs (Intel Xeon).", "r²SCAN single point, 10 runs: from 8 s (8 atoms, 256 k-points, light settings) to 23 s (16 atoms, 128 k-points, spin-polarised, light settings) on 4 vCPUs (AMD EPYC), summing to 2.2 min.", "r²SCAN single point (16 atoms, 128 k-points, spin-polarised, light settings): 12 s on 16 vCPUs (AMD EPYC).", "r²SCAN relaxation (8 atoms, 324 k-points, 8 steps): 24 s on 4 vCPUs (AMD EPYC).", "r²SCAN relaxation (8 atoms, 726 k-points, 4 steps): 10 s on 16 vCPUs (AMD EPYC).", "r²SCAN single point with band energies (8 atoms, 392 k-points, bands at 164 k-points): 14 s on 4 vCPUs (AMD EPYC).", "r²SCAN single point with density of states (8 atoms, 243 k-points, 1,944-point k-mesh for the density of states): 12 s on 4 vCPUs (AMD EPYC).", "r²SCAN+SOC single point with density of states (8 atoms, 243 k-points, 1,944-point k-mesh for the density of states): 22 s on 16 vCPUs (AMD EPYC).", "Together these used 25 vCPU-minutes."]}}